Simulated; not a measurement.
{"formula": "Cu6OF11", "space_group": "P1", "property": "magnetic ground state among collinear orders", "method": {"name": "r²SCAN", "program": "dft", "known_error": "On insulators without a U in our tests, it told rightly whether a magnet has a net moment or is an antiferromagnet in 124 of 135, missed measured ordered moments by 0.4 μB on average, and gave an order to 9 of 22 that really have none. Its competing phases and elements may have used any of our builds. Put on one zero, their energies agreed within 0.13 meV per atom in nine of ten, but about one magnetic run in fifty ended in another state."}, "notes": ["The moments are spins alone, and a site's is that within a sphere whose radius is about 0.4 of its atom's shortest bond.", "A label such as Cu1 counts that element's sites, in the structure's order."], "caution": "Some of these results are doubtful; see the notes after them.", "values": {"magnetic_order": "ferrimagnetic", "kind_of_order_is_decided_in_this_method": false, "net_moment_μB_per_formula_unit": 1.0, "magnetisation_T": 0.058, "site_moments_μB": {"Cu1": 0.98, "Cu2": -0.72, "Cu3": -0.53, "Cu4": 0.75, "Cu5": -0.72, "Cu6": 0.72, "O": 0.3, "F1": 0.04, "F7": 0.05, "F10": 0.04}, "list_of_orders": [{"order": "the ground state's order (spins opposed in none of the Cu1–Cu6 pairs at 3.06 Å, none of the Cu3–Cu5 pairs at 3.16 Å, all of the Cu3–Cu6 pairs at 3.24 Å, none of the Cu2–Cu5 pairs at 3.29 Å, all of the Cu4–Cu5 pairs at 3.42 Å, all of the Cu5–Cu6 pairs at 3.49 Å, all of the Cu1–Cu5 pairs at 3.50 Å and all of the Cu2–Cu4 pairs at 3.52 Å)", "energy_meV_per_magnetic_atom": -51}, {"order": "spins opposed in all of the Cu1–Cu6 pairs at 3.06 Å, all of the Cu3–Cu5 pairs at 3.16 Å, all of the Cu3–Cu6 pairs at 3.24 Å, all of the Cu2–Cu5 pairs at 3.29 Å, all of the Cu4–Cu5 pairs at 3.42 Å, all of the Cu5–Cu6 pairs at 3.49 Å, all of the Cu1–Cu5 pairs at 3.50 Å and all of the Cu2–Cu4 pairs at 3.52 Å", "energy_meV_per_magnetic_atom": -44}, {"order": "spins opposed in none of the Cu1–Cu6 pairs at 3.06 Å, none of the Cu3–Cu5 pairs at 3.16 Å, all of the Cu3–Cu6 pairs at 3.24 Å, all of the Cu2–Cu5 pairs at 3.29 Å, all of the Cu4–Cu5 pairs at 3.42 Å, all of the Cu5–Cu6 pairs at 3.49 Å, all of the Cu1–Cu5 pairs at 3.50 Å and none of the Cu2–Cu4 pairs at 3.52 Å", "energy_meV_per_magnetic_atom": -40}, {"order": "parallel spins", "energy_meV_per_magnetic_atom": 0}]}, "structure": {"cell": {"a": 5.613, "b": 5.909, "c": 7.024, "alpha": 74.38, "beta": 72.2, "gamma": 66.95}, "sites": [["Cu", "1a", 0, 0, 0], ["Cu", "1a", 0.0078, 0.0143, 0.4876], ["Cu", "1a", 0.3151, 0.3839, 0.1505], ["Cu", "1a", 0.3309, 0.3501, 0.6534], ["Cu", "1a", 0.6752, 0.6735, 0.8266], ["Cu", "1a", 0.6922, 0.685, 0.3167], ["O", "1a", 0.0283, 0.6718, 0.1655], ["F", "1a", 0.0814, 0.1108, 0.1975], ["F", "1a", 0.2407, 0.2817, 0.4403], ["F", "1a", 0.3267, 0.7383, 0.4722], ["F", "1a", 0.3576, 0.9561, 0.8422], ["F", "1a", 0.4062, 0.4445, 0.8596], ["F", "1a", 0.5976, 0.5962, 0.1123], ["F", "1a", 0.631, 0.096, 0.135], ["F", "1a", 0.692, 0.295, 0.5039], ["F", "1a", 0.7617, 0.7626, 0.5412], ["F", "1a", 0.9238, 0.9267, 0.7806], ["F", "1a", 0.9769, 0.3708, 0.8176]], "relaxed_in": "r²SCAN", "starting_structure": "a calculated one from the Materials Project"}, "ground_state": {"method": "r²SCAN", "program": "dft", "energy_above_hull_meV_per_atom": 38}, "notes_on_the_results": {"notes": ["By their coarse meshes of k-points, the list's energies can be several meV off.", "The magnetic order is undecided, since the lowest states are too close to rank with confidence. One of them has opposed spins and no net moment, and the values are for another. Spins are parallel out to 3.16 Å, and opposed in all of the Cu3–Cu6 pairs at 3.24 Å and in none of the Cu2–Cu5 pairs at 3.29 Å. The pairs that F bridges at over 140° are Cu–F–Cu at 3.61 Å (140°), all opposed.", "This is the lowest state found from 66 collinear starts. The list's distances and energies, per Cu, are from rougher runs with fewer k-points, on one structure close to the final one. With the two compared states relaxed and with the full k-points, this state lies 28 meV per Cu below parallel spins. The list leaves out further states, from −35 up.", "Without a U, the gap in r²SCAN of a compound with moments on an open d shell can be several times too narrow."]}}